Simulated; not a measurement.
{"formula": "MgMn2S4", "space_group": "P2/m", "property": "magnetocrystalline anisotropy and orbital moments", "method": {"name": "r²SCAN with spin–orbit coupling, in the projected form, by second variation, without the spins' canting", "program": "dft", "known_error": "Our tests hardly cover such a crystal, and so don't give its error. r²SCAN has no unique form for spins that can tilt. On 60 random magnets with small cells, in the DFT code but with older PAW data and coarser k-meshes, the spin–orbit part in its multicollinear form, which we trust less, differed from the projected form's by a median of 21%, and had the other sign for 6."}, "notes": ["These values belong to the calculated collinear order, which may well not be the real one, and another order would have others.", "The anisotropy is for 0 K, and includes the dipolar energy. We haven't tested the orbital moments against measurements.", "The remaining notes are on the crystal's structure and ground state.", "r²SCAN can choose the wrong magnetic order, or give one to a crystal that really has none."], "caution": "Some of these results are doubtful; see the notes after them.", "structure": {"cell": {"a": 6.032, "b": 3.404, "c": 6.354, "beta": 91.73}, "sites": [["Mg", "1a", 0, 0, 0], ["Mn", "1d", 0.5, 0, 0], ["Mn", "1f", 0, 0.5, 0.5], ["S", "2m", 0.205, 0, 0.6658], ["S", "2n", 0.2886, 0.5, 0.1599]], "relaxed_in": "r²SCAN", "starting_structure": "a calculated one from the Materials Project"}, "values": {"anisotropy_constant_MJ_per_m3": 0.23, "anisotropy_energy_meV_per_magnetic_atom": 0.092, "easy_axis": "[−0.14 0 1]", "hard_axis": "b", "direction_is_clear_of_the_known_error": null, "orbital_moments_μB": {"spins along [−0.14 0 1]": {"Mn1": 0.003, "Mn2": 0.001}, "spins along [1 0 0.16]": {"Mn1": 0.002, "Mn2": 0.004}}}, "ground_state": {"method": "r²SCAN", "program": "dft", "energy_above_hull_meV_per_atom": 77, "magnetic_order": "antiferromagnetic"}, "notes_on_the_results": {"notes": ["In the calculated order, spins are opposed in all of the Mn1–Mn1 pairs at 3.40 Å and in all of the Mn2–Mn2 pairs at 3.40 Å. An element's sites are numbered as they come in the structure. The real crystal's pattern can be another.", "These values may be far off, even in sign, since it is an insulator whose Mn has 4 of one spin's d orbitals, and none of the other's, over 80% full.", "Spin–orbit coupling is added to the collinear state by second variation. In r²SCAN the spin moments within atomic spheres are Mn1 ±3.64, Mn2 ±3.59 μB. Without spin–orbit coupling, and on a rough k-mesh, the gap is about 0.8 eV.", "The easiest direction comes out as [−0.14 0 1]. Spins along [1 0 0.16] cost 0.092 meV per magnetic atom more, and along b, the hardest, 0.293. The barrier between the first two is K = 0.225 MJ/m³. In our tests on insulators semilocal functionals have missed by as much as this K, so which direction is easiest is in some doubt. The order has less symmetry than the crystal, and these directions are for one of its domains.", "In meV per magnetic atom, the energy along [1 0 0.16] less that along [−0.14 0 1] is made of +0.091 from spin–orbit coupling in second variation and +0.001 from the dipolar fields between the atoms (without a sample's shape). Half the change in each element's spin–orbit energy is Mg +0.000, Mn +0.088, S +0.002. That splits what two elements cause together equally between them, and would add up to the first part if second order were exact.", "Orbital moments are means over a site's atoms, projected on orthogonalised (Löwdin) atomic orbitals, in second variation, and positive where parallel to the atom's spin.", "The dipolar part is summed over the spin density of the run without spin–orbit coupling. It leaves out each atom's field on itself, taking an atom to be all the points that lie nearest to it. With touching spheres as the atoms, it would be +0.003 meV per magnetic atom, in place of +0.001.", "In its projected form, r²SCAN sees the spin density only along the direction that is being tested, so a tilt of the spins away from that direction has no exchange field. Symmetry lets the spins cant when they lie along some of these directions. The projected form leaves out the energy of that canting, which can exceed the whole anisotropy, and reverse its sign. Second variation in the multicollinear form, which includes canting but can also give an ion a false anisotropy, above all one of spin ½, would make the whole energy along [1 0 0.16] less that along [−0.14 0 1] +0.094 meV per magnetic atom, in place of +0.092.", "The finest k-mesh has 512 points, with a smearing of 0.05 eV. The directions are compared by their free energies at that smearing. The PAW data and the cutoff, of 528 eV, are the defaults of the DFT code.", "The remaining notes are on the crystal's structure and ground state.", "The crystal's relaxation began in space group Pm with 7 atoms in the primitive cell, and ended within 0.03 Å of the higher symmetry of space group P2/m.", "Another structure of this formula, one from the Materials Project in space group Imma, lies 35 meV per atom below the crystal.", "In its magnetic order, a distortion shifts atoms by up to 0.01 Å, which is averaged out in the structure that is given.", "Without a U, the gap in r²SCAN of a compound with moments on an open d shell can be several times too narrow."]}, "run_times": {"this_property": ["r²SCAN single point (14 atoms, 4×4×4 k-mesh, spin-polarised): 26 s on 4 vCPUs (Intel Xeon).", "NumPy and SciPy, dipolar sum over the spin density: 6 s on 4 vCPUs (Intel Xeon).", "r²SCAN single point with force-theorem magnetic anisotropy, continued from the converged state, 2 runs (14 atoms, 4×4×4 k-mesh, 8×8×8 k-mesh for the non-self-consistent bands, spin-polarised): 9.0 to 12 min each on 4 vCPUs (Intel Xeon).", "Together these used 86 vCPU-minutes."]}}